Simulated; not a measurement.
{"formula": "CsCuGaF6", "space_group": "Imma", "property": "orbital make-up of the electronic states", "method": {"name": "r²SCAN+U (U = 3 eV on Cu), with Löwdin's projections of the states", "program": "our DFT code", "known_error": "In our tests on eleven compounds of Cr to Ni, VASP's U, which acts on other orbitals than our DFT code's, gave the d states 1 to 9 points more of the valence edge, in one made the lowest empty state another band's, and moved the d states' centre up by up to 0.4 eV and the anion's p down by up to 0.6 in the five where those were compared, while another choice of orbitals often changes a share by 10 to 60% of itself."}, "notes": ["Our DFT code projects the states on free atoms' orbitals, made orthogonal by Löwdin's method, and our own script averages over energy, so counts and shares are approximate.", "A shell's centre is the mean energy of the middle 80% of its filled states, over all its element's atoms, and its marks are the means around their 10% and 90% points. Its count includes its share of the bonds, so a formally empty shell has one too.", "What a shell has below the lowest energy that is counted, as in the 2s bands of N, O and F, is left out, so its count can be short.", "Energies are from the valence-band top, and states are counted down to −12 eV, or −17 for Cs 5p and Ga 4s. A shell may have gaps between its marks, so its centre is a mean and needn't be a level. Weight in a distant band can pull a mark far out, and the centre too.", "The U lowers the filled states of the shell that it acts on and raises the empty ones, so these figures depend on its size.", "The shares of the highest filled and the lowest empty state are means over any states that are degenerate with them. Those within 0.3 eV can differ, since a flatter band nearby can outweigh that state.", "The rest of the states lies in shells that aren't named, such as most elements' outer s, or in no orbital, as between the atoms. Most metals' empty p shells aren't projected on, so their neighbours' counts and shares take in part of that weight.", "The empty d shell of Cs isn't projected on, so the other atoms' shares take in part of that weight.", "These states are calculated without spin–orbit coupling, which would split Cs 5p.", "The remaining notes are on the crystal's structure and ground state.", "In our tests on five chlorides and bromides, the gap in r²SCAN with a U was up to 1.5 eV too narrow. We have tested no fluoride, whose gap may be several eV too narrow.", "r²SCAN+U can choose the wrong magnetic order, or give one to a crystal that really has none."], "caution": "The crystal's structure or ground state is in some doubt; see the notes after the results.", "values": {"filled_shells": {"Cs 5p": {"electrons_per_atom": 6.0, "centre_eV": -5.78, "lower_mark_eV": -6.0, "upper_mark_eV": -4.8}, "Cu 3d": {"electrons_per_atom": 9.1, "centre_eV": -2.82, "lower_mark_eV": -5.1, "upper_mark_eV": -0.7}, "Ga 4s": {"electrons_per_atom": 0.4, "centre_eV": -6.58, "lower_mark_eV": -7.1, "upper_mark_eV": -4.5}, "Ga 4p": {"electrons_per_atom": 0.6, "centre_eV": -4.55, "lower_mark_eV": -5.9, "upper_mark_eV": -2.7}, "F 2p": {"electrons_per_atom": 5.7, "centre_eV": -3.01, "lower_mark_eV": -5.3, "upper_mark_eV": -1.6}}, "shares_within_0.3_eV_of_the_valence_band_top_percent": {"Cu 3d": 59, "F 2p": 38, "the rest": 2}, "shares_within_0.3_eV_of_the_conduction_band_bottom_percent": {"Cu 3d": 81, "F 2p": 15, "the rest": 4}, "shares_of_the_highest_filled_state_percent": {"Cu 3d": 56, "F 2p": 42, "the rest": 2}, "shares_of_the_lowest_empty_state_percent": {"Cu 3d": 81, "F 2p": 14, "Ga 4s": 1, "the rest": 4}}, "structure": {"cell": {"a": 7.05, "b": 7.393, "c": 10.458}, "sites": [["Cs", "4e", 0, 0.25, 0.6225], ["Cu", "4c", 0.25, 0.25, 0.25], ["Ga", "4a", 0, 0, 0], ["F", "4e", 0, 0.25, 0.317], ["F", "4e", 0, 0.25, 0.9445], ["F", "16j", 0.1897, 0.0447, 0.1208]], "relaxed_in": "r²SCAN+U (U = 3 eV on Cu)", "starting_structure": "a calculated one from the Materials Project"}, "ground_state": {"method": "r²SCAN+U", "program": "our DFT code", "energy_above_hull_meV_per_atom": 0, "magnetic_order": "antiferromagnetic"}, "notes_on_the_results": {"notes": ["The highest energy at which Cs 5p holds most of the states is −5.60 eV, with no empty range between that and the next filled states.", "The remaining notes are on the crystal's structure and ground state.", "The electrons with a U may settle in several states, and this is the lowest that a search found in this cell."]}, "run_times": {"this_property": ["Our DFT code, r²SCAN+U single point with density of states (18 atoms, 5×5×5 k-mesh, 11×11×11 k-mesh for the density of states, spin-polarised): 3.8 min on 16 vCPUs (Intel Xeon)."]}}